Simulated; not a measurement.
{"formula": "MgZr2N3", "space_group": "Pnma", "property": "electric field gradients and quadrupole couplings", "method": {"name": "r²SCAN", "program": "dft", "known_error": "In our tests on 74 crystals, 83 quadrupole couplings of various elements lay typically 10% from the measured ones, and within 25% four times in five, though small ones can be far off."}, "notes": ["The gradients are for atoms at rest. Vzz is the tensor's principal value of largest size. A coupling is the size of eQVzz/h, for the isotope's tabulated quadrupole moment Q (Stone, IAEA, INDC(NDS)-0833, 2021). A site's number counts its element's sites in the structure's order."], "caution": "Some of these results are doubtful; see the notes after them.", "values": {"sites": {"Mg": {"Vzz_1e21_V_per_m2": 0.23, "asymmetry": 0.94, "isotope": "25Mg", "quadrupole_coupling_size_MHz": 1.13, "highest_NQR_line_MHz": 0.301}, "Zr1": {"Vzz_1e21_V_per_m2": -1.85, "asymmetry": 0.2, "isotope": "91Zr", "quadrupole_coupling_size_MHz": 7.86, "highest_NQR_line_MHz": 2.34}, "Zr2": {"Vzz_1e21_V_per_m2": -0.71, "asymmetry": 0.28, "isotope": "91Zr", "quadrupole_coupling_size_MHz": 3.03, "highest_NQR_line_MHz": 0.896}, "N1": {"Vzz_1e21_V_per_m2": -1.15, "asymmetry": 0.55, "Vzz_axis": "towards a neighbouring Zr", "isotope": "14N", "quadrupole_coupling_size_MHz": 0.571, "highest_NQR_line_MHz": 0.507}, "N2": {"Vzz_1e21_V_per_m2": 0.61, "asymmetry": 0.2, "Vzz_axis": "along its bonds to Mg and Zr", "isotope": "14N", "quadrupole_coupling_size_MHz": 0.303, "highest_NQR_line_MHz": 0.242}, "N3": {"Vzz_1e21_V_per_m2": 0.77, "asymmetry": 0.09, "Vzz_axis": "towards a neighbouring Mg", "isotope": "14N", "quadrupole_coupling_size_MHz": 0.381, "highest_NQR_line_MHz": 0.294}}}, "structure": {"cell": {"a": 6.401, "b": 4.525, "c": 9.586}, "sites": [["Mg", "4c", 0.1206, 0.25, 0.0811], ["Zr", "4c", 0.1231, 0.25, 0.7537], ["Zr", "4c", 0.1283, 0.25, 0.4166], ["N", "4c", 0.3706, 0.25, 0.5862], ["N", "4c", 0.3735, 0.25, 0.9175], ["N", "4c", 0.3781, 0.25, 0.2503]], "relaxed_in": "r²SCAN", "starting_structure": "a calculated one from the Alexandria database"}, "ground_state": {"method": "r²SCAN", "program": "dft", "energy_above_hull_meV_per_atom": 5, "magnetic_order": "none"}, "notes_on_the_results": {"notes": ["By Löwdin's projections, N1's p orbital along the axis of Vzz holds 1.49 electrons, and the two across it 1.53 each on average; N2's p orbital along the axis of Vzz holds 1.47 electrons, and the two across it 1.44 each on average; N3's p orbital along the axis of Vzz holds 1.53 electrons, and the two across it 1.46 each on average. These counts move charge from anions to cations, so they compare only between sites with like neighbours, and to about 0.03 electron. In our tests an imbalance of under 0.2 electron followed the gradient poorly.", "At Mg, Zr1 and Zr2, a coarser mesh of k-points may change the gradient by up to a quarter, or by 0.04 × 10²¹ V/m² where it is small.", "Where the asymmetry is near 1, Vzz's sign and axis say little."]}, "run_times": {"this_property": ["r²SCAN single point with electric field gradients, 2 runs (24 atoms): 13 s (320 k-points) and 15 s (700 k-points) on 16 vCPUs (AMD EPYC).", "r²SCAN single point (24 atoms, 320 k-points): 19 s on 16 vCPUs (AMD EPYC).", "Together these used 13 vCPU-minutes."]}}